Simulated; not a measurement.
{"formula": "C9H11BBrF4FeO2Sb", "space_group": "P-1", "property": "Mössbauer parameters", "of": {"nucleus": "121Sb"}, "method": {"name": "r²SCAN+rVV10", "program": "dft", "known_error": "In our tests its isomer shifts missed 16 measured ones by 0.5 mm/s on average, and its quadrupole couplings missed 83 measured ones of various elements, three of them Sb's, by 10% in the median."}, "notes": ["The parameters are for atoms at rest. Velocities are for the γ ray of 37.13 keV. The coupling is eQVzz, for the ground level's tabulated quadrupole moment Q of −543 mb (Stone, IAEA, INDC(NDS)-0833, 2021).", "The isomer shift is against InSb, from the density at the nucleus by a straight line that is fitted to the measured shifts of 16 sites. In our tests that line put InSb itself at +0.47 mm/s, and not at zero. How well it ranks similar crystals hasn't been tested.", "Spin–orbit coupling is left out, which can move the gradients at and beside Sb. In our tests it moved some heavy elements' by next to nothing, and Bi's in Bi₂Se₃ by over half.", "The remaining notes are on the crystal's structure and ground state.", "In a crystal of molecules, the gap in r²SCAN+rVV10 was typically 35 to 45% narrower than by G₀W₀ in our tests."], "structure": {"cell": {"a": 8.801, "b": 8.881, "c": 9.153, "alpha": 107.61, "beta": 90.64, "gamma": 94.86}, "sites": [["Fe", "2i", 0.1887, 0.2941, 0.1961], ["Sb", "2i", 0.3098, 0.0797, 0.2624], ["H", "2i", 0.0453, 0.58, 0.2615], ["H", "2i", 0.0737, 0.9188, 0.3464], ["H", "2i", 0.1867, 0.4799, -0.0072], ["H", "2i", 0.1922, 0.0243, 0.5117], ["H", "2i", 0.2477, 0.8442, 0.3802], ["H", "2i", 0.228, 0.5381, 0.4827], ["H", "2i", 0.3884, 0.8263, 0.7124], ["H", "2i", 0.4204, 0.0298, 0.7191], ["H", "2i", 0.4531, 0.378, 0.0484], ["H", "2i", 0.4531, 0.8741, 0.5459], ["H", "2i", 0.48, 0.4184, 0.3513], ["B", "2i", 0.2745, 0.3434, 0.6832], ["C", "2i", 0.0245, 0.2558, 0.2901], ["C", "2i", 0.1255, 0.1695, 0.0142], ["C", "2i", 0.1553, 0.533, 0.2447], ["C", "2i", 0.1904, 0.9509, 0.3926], ["C", "2i", 0.2297, 0.481, 0.104], ["C", "2i", 0.2521, 0.5117, 0.3626], ["C", "2i", 0.3717, 0.4265, 0.1331], ["C", "2i", 0.3849, 0.4472, 0.2929], ["C", "2i", 0.457, 0.9111, 0.6705], ["O", "2i", 0.0828, 0.7629, 0.6454], ["O", "2i", 0.0833, 0.092, 0.8939], ["Br", "2i", 0.3099, 0.8423, 0.0227], ["F", "2i", 0.1262, 0.2693, 0.6543], ["F", "2i", 0.2692, 0.508, 0.7325], ["F", "2i", 0.354, 0.3001, 0.5438], ["F", "2i", 0.3512, 0.2938, 0.7915]], "relaxed_in": "r²SCAN+rVV10", "starting_structure": "a measured one from the Crystallography Open Database"}, "values": {"sites": {"Sb": {"isomer_shift_mm_per_s": 1.02, "quadrupole_coupling_mm_per_s": -22.42, "Vzz_1e21_V_per_m2": 51.1, "asymmetry": 0.32, "Vzz_axis": "at 80° to its shortest bond (to C)"}}}, "ground_state": {"method": "r²SCAN+rVV10", "program": "dft", "energy_above_hull_meV_per_atom": 154, "magnetic_order": "none"}, "notes_on_the_results": {"notes": ["By Löwdin's projections, Sb's valence shell holds 1.43 s and 2.47 p electrons, of which the p orbital along the axis of Vzz holds 0.64 electrons, and the two across it 0.92 each on average. These counts move charge from anions to cations, so they compare only between sites with like neighbours, and to about 0.03 electron. In our tests such counts followed large changes of a gradient, but not always those of about 10%. In a few test crystals an s electron was worth about −19 mm/s of shift, and a p electron +1."]}, "run_times": {"this_property": ["r²SCAN+rVV10 single point with electric field gradients (60 atoms, 72 k-points): 67 s on 16 vCPUs (Intel Xeon).", "r²SCAN+rVV10 single point (60 atoms, 72 k-points): 32 s on 16 vCPUs (AMD EPYC).", "Together these used 26 vCPU-minutes."]}}